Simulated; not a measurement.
{"formula": "Sr2Cu2CoO2S2", "space_group": "I4/mmm", "property": "relaxed structure and formation energy", "method": {"name": "r²SCAN", "program": "dft", "known_error": "On compounds other than oxides and halides in our tests, it missed measured formation enthalpies by 0.06 eV per atom and volumes by 1.6% on average. Its competing phases and elements may have used any of our builds. Put on one zero, their energies agreed within 0.13 meV per atom in nine of ten, but about one magnetic run in fifty ended in another state."}, "notes": ["A learned potential took the relaxation's first steps, and DFT finished it. No distortion of lower symmetry was looked for, except any that an order of spins or orbitals brings, so the crystal may be unstable against one.", "The hull is built from a list of measured and predicted phases of these elements, in the same method. Most of those were relaxed by a learned potential and then loosely by DFT, which in a few left the potential's cell as it was.", "In our tests the cohesive energies of 22 transition metals missed by 0.4 eV per atom on average, and a compound carries its elements' errors in proportion.", "Our list of phases has no other structure of this formula, so none was compared.", "Its gap is called direct or indirect in the zone of the magnetic cell, which is twice as large as the crystal's primitive cell and folds its bands.", "r²SCAN can choose the wrong magnetic order, or give one to a crystal that really has none.", "r²SCAN puts the magnetic metals Cr, Fe and Co too low in energy beside many of their compounds, so this crystal's energy above the hull may be too high."], "caution": "Some of these results are doubtful; see the notes after them.", "structure": {"cell": {"a": 3.94, "c": 18.192}, "sites": [["Sr", "4e", 0, 0, 0.4076], ["Cu", "4d", 0, 0.5, 0.25], ["Co", "2a", 0, 0, 0], ["O", "4c", 0, 0.5, 0], ["S", "4e", 0, 0, 0.174]], "relaxed_in": "r²SCAN", "before_relaxation": {"source": "a measured one from the Crystallography Open Database", "space_group": "I4/mmm", "cell": {"a": 3.991, "c": 17.716}, "sites": [["Sr", "4e", 0, 0, 0.4077], ["Cu", "4d", 0, 0.5, 0.25], ["Co", "2a", 0, 0, 0], ["O", "4c", 0, 0.5, 0], ["S", "4e", 0, 0, 0.1712]]}}, "values": {"formation_energy_eV_per_atom": -1.564, "energy_above_hull_meV_per_atom": 65, "cohesive_energy_eV_per_atom": 4.64, "band_gap_eV": 1.36, "gap_is_direct": false, "least_direct_gap_eV": 1.41, "density_g_per_cm3": 5.38, "volume_Å3_per_atom": 15.69, "magnetic_order": "antiferromagnetic", "kind_of_order_is_decided_in_this_method": true, "net_moment_μB_per_formula_unit": 0.0, "dimensions_of_bonding": 3, "is_polar": false, "nearest_neighbours_Å": {"Co–O": 1.97, "Cu–S": 2.41, "Sr–O": 2.59}, "neighbours": {"Sr": "4 O at 2.59 Å and 4 S at 3.16 Å", "Cu": "4 S at 2.41 Å and 4 Cu at 2.79 Å [CuS₄ tetrahedron]", "Co": "4 O at 1.97 Å and 2 S at 3.17 Å [CoO₄ square]", "O": "2 Co at 1.97 Å (180° apart) and 4 Sr at 2.59 Å", "S": "4 Cu at 2.41 Å, 4 Sr at 3.16 Å and 1 Co at 3.17 Å"}, "shortest_distances_of_other_pairs_Å": {"Sr–Co": 3.25, "Sr–Sr": 3.36, "Sr–Cu": 3.48, "Co–Co": 3.94}, "lowest_mixture_of_other_formulas": [{"formula": "SrS", "space_group": "Fm-3m", "share_of_atoms": 0.333, "formation_energy_eV_per_atom": -2.464, "structure_is_from": "the Materials Project"}, {"formula": "SrSO4", "space_group": "Pnma", "share_of_atoms": 0.333, "formation_energy_eV_per_atom": -2.422, "structure_is_from": "the Materials Project"}, {"formula": "Cu", "share_of_atoms": 0.222}, {"formula": "Co", "share_of_atoms": 0.111}], "energy_above_that_mixture_meV_per_atom": 65}, "measured": ["Measured at an unlisted temperature: a = 3.991 Å and c = 17.716 Å (Smura et al., Journal of the American Chemical Society, 2011; COD 4105699). The relaxed volume is 0.1% larger. In the measured cell, the relaxed fractional coordinates put every atom within 0.05 Å of its measured place.", "The measured magnetic order of its Co atoms is antiferromagnetic, by neutron diffraction, on a powder, at low temperature (quoted by Okada et al., arXiv:cond-mat/0402034, 2004).", "The measured Néel temperature of its Co atoms is 190 K, by neutron diffraction, on a powder (quoted by Okada et al., arXiv:cond-mat/0402034, 2004).", "A real order can be non-collinear, or repeat over a longer distance than any of the few arrangements that are calculated.", "Measured: volume 15.68 Å³/atom (diffraction)."], "notes_on_the_results": {"notes": ["Through its 4 O and 4 S, Sr shares faces with 5 Sr and 4 Co, edges with 4 Cu, and corners with 8 Sr and 8 Cu. Through its 4 S, Cu shares edges with 4 Sr and 4 Cu, and corners with 8 Sr, 4 Cu (Cu–S–Cu 110°) and 4 Co. Through its 4 O and 2 S, Co shares faces with 8 Sr, and corners with 8 Cu and 4 Co (Co–O–Co 180°).", "The formation energy is relative to fcc Sr (ferromagnetic in r²SCAN, unlike the real metal; the moments lower that metal by about 8 meV per Sr atom), fcc Cu, ferromagnetic fcc Co (lower in r²SCAN than its usual form), O₂ molecules and orthorhombic S₈.", "The relaxed crystal is itself among the listed phases, and the Materials Project or the COD lists a sample in its space group.", "In its magnetic order, a distortion strains the crystal by up to 0.9%, which is averaged out in the structure that is given.", "Without a U, the gap in r²SCAN of a compound with moments on an open d shell can be several times too narrow."]}, "run_times": {"relaxation_and_ground_state": ["r²SCAN single point, 6 runs: from 7 s (9 atoms, 64 k-points, spin-polarised) to 96 s (18 atoms, 64 k-points, spin-polarised, light settings) on 4 vCPUs, summing to 2.7 min.", "r²SCAN single point, 5 runs (18 atoms, spin-polarised): from 12 s (200 k-points, light settings) to 43 s (336 k-points) on 16 vCPUs (AMD EPYC), summing to 2.1 min.", "r²SCAN relaxation, with its SCF unconverged (9 atoms, 400 k-points, spin-polarised): 3.3 min on 4 vCPUs (Intel Xeon Platinum 8259CL).", "r²SCAN relaxation (9 atoms, 400 k-points, spin-polarised, 7 steps): 2.5 min on 16 vCPUs (Intel Xeon).", "r²SCAN single point, 5 runs (9 atoms, spin-polarised): from 54 s (576 k-points, light settings) to 2.1 min (392 k-points, light settings) on 4 vCPUs, summing to 7.9 min.", "r²SCAN single point (18 atoms, 196 k-points, spin-polarised, light settings): 1.8 min on 16 vCPUs (AMD EPYC).", "r²SCAN relaxation, 5 runs (spin-polarised): from 13 s (18 atoms, 36 k-points, 6 steps) to 58 s (18 atoms, 80 k-points, 9 steps) on 16 vCPUs (AMD EPYC), summing to 2.7 min.", "r²SCAN single point with band energies, 2 runs (18 atoms, 128 k-points, spin-polarised): 23 s (bands at 44 k-points) and 23 s (bands at 15 k-points) on 16 vCPUs (AMD EPYC).", "Together these used 3.5 vCPU-hours."]}}